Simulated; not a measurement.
{"formula": "UO3", "space_group": "P2_1/m", "property": "relaxed structure and ground state", "method": {"name": "revPBE+D3", "program": "dft", "in_general": "The crystal is relaxed with density functional theory in a plane-wave PAW code, using revPBE+D3, with spin. That is revPBE, a GGA functional, with the D3(BJ) correction for dispersion forces. DFT starts from a learned potential's guess (PET-MAD or PET-OMat) where that lies near the starting structure, and from the starting structure too where the guess goes far. A few collinear magnetic orders are tried wherever a moment survives, and the relaxation keeps the starting symmetry unless such an order lowers it. All this is at 0 K, for perfectly ordered crystals, without zero-point energy, spin–orbit coupling or a Hubbard U."}, "notes": ["Uranium has no stable isotope, so this crystal is radioactive."], "values": {"volume_Å3_per_atom": 15.53, "density_g_per_cm3": 7.65, "formation_energy_eV_per_atom": -2.795, "band_gap_eV": 1.45, "least_direct_gap_eV": 1.45, "magnetic_order": "none"}, "structure": {"cell": {"a": 4.112, "b": 14.234, "c": 10.633, "beta": 93.6}, "sites": [["U", "2a", 0, 0, 0], ["U", "2e", 0.075, 0.25, 0.314], ["U", "2e", 0.2061, 0.25, 0.8066], ["U", "4f", 0.4349, 0.5194, 0.6934], ["O", "2d", 0.5, 0, 0.5], ["O", "2e", 0.047, 0.25, 0.1461], ["O", "2e", 0.1156, 0.25, 0.4811], ["O", "2e", 0.526, 0.25, 0.928], ["O", "2e", 0.8471, 0.25, 0.7027], ["O", "4f", 0.0047, 0.6163, 0.073], ["O", "4f", 0.0603, 0.0473, 0.2704], ["O", "4f", 0.3744, 0.1161, 0.7128], ["O", "4f", 0.4271, 0.6605, 0.6749], ["O", "4f", 0.4697, 0.5305, 0.893]], "relaxed_in": "revPBE+D3", "starting_structure": "a calculated one from the Materials Project", "before_relaxation": {"space_group": "P2_1", "cell": {"a": 4.075, "b": 14.51, "c": 10.486, "beta": 97.48}, "sites": [["U", "2a", 0.0026, 0, 0.0014], ["U", "2a", 0.1602, 0.2358, 0.343], ["U", "2a", 0.2017, 0.252, 0.8015], ["U", "2a", 0.3447, 0.516, 0.6656], ["U", "2a", 0.3854, 0.9759, 0.6992], ["O", "2a", 0.0043, 0.3843, 0.9243], ["O", "2a", 0.0177, 0.1187, 0.939], ["O", "2a", 0.0927, 0.455, 0.2278], ["O", "2a", 0.0971, 0.2404, 0.1706], ["O", "2a", 0.1527, 0.0534, 0.3279], ["O", "2a", 0.1982, 0.7441, 0.2976], ["O", "2a", 0.2248, 0.2359, 0.516], ["O", "2a", 0.2964, 0.496, 0.472], ["O", "2a", 0.3094, 0.3791, 0.7009], ["O", "2a", 0.3385, 0.6628, 0.6505], ["O", "2a", 0.3519, 0.1046, 0.7177], ["O", "2a", 0.3561, 0.8448, 0.6577], ["O", "2a", 0.4229, 0.5304, 0.8604], ["O", "2a", 0.4525, 0.7546, 0.0733], ["O", "2a", 0.4613, 0.9755, 0.9102]]}}, "notes_on_the_results": {"notes": ["Relaxed UO₃: space group P2_1/m, 40 atoms in the primitive cell, 15.53 Å³ per atom, 7.65 g/cm³", "The crystal began in space group P2_1 with 40 atoms in the primitive cell, and ended within 0.03 Å of this higher symmetry.", "Neighbours: U1 and U2 have 8 O (2 at 1.77 to 1.83, 4 at 2.34 to 2.43 and 2 at 2.92 to 2.95 Å, the nearest two 178 to 180° apart). U3 has 6 O (2 at 1.78 to 1.79 and 4 at 2.28 to 2.48 Å, the nearest two 172° apart) [1 more O at 2.92 Å]. U4 has 6 O at 1.96 to 2.13 Å [UO₆ octahedron, angles 79 to 112°]. O1 has 2 U at 2.11 Å (180° apart). O2, O3, O4 and O5 have 1 U at 1.77 to 1.79 Å. O6 and O8 have 2 U (1 at 1.83 to 1.96 and 1 at 2.28 to 2.48 Å) (156 to 157° apart). O7 has 4 U (2 at 2.12 to 2.13 and 2 at 2.92 to 2.95 Å, the nearest two 150° apart). O9 has 3 U (1 at 2.02, 1 at 2.41 and 1 at 2.43 Å). O10 has 3 U (1 at 2.12, 1 at 2.34 and 1 at 2.43 Å). The shortest U–U distance is 3.83 Å.", "DFT ends in this structure both from the starting structure and from a learned potential's guess.", "Formation energy: −2.795 eV per atom, from α-U (space group Cmcm) and O₂ molecules.", "Magnetism: no moments survive from a start with parallel spins.", "Band gap (revPBE+D3): 1.45 eV, direct, at Γ. The conduction bands are as low at the zone-boundary point k = (0, 0, 0.5), to within 0.01 eV. Spin–orbit coupling, which is left out, may narrow this gap, as it does those of UO₃'s forms by 0.4 to 1.0 eV (Wei et al., 2025). Here k is in the reciprocal axes of the conventional cell."]}, "run_times": {"this_calculation": ["The learned potential PET-OMat, first guess at the structure, which DFT may not use (40 atoms): 12 s on 4 vCPUs (Intel Xeon).", "revPBE+D3 single point, 2 runs (40 atoms, 20 k-points, spin-polarised): 78 s to 2.6 min each on 16 vCPUs.", "revPBE+D3 relaxation, 4 runs (40 atoms): from 50 s (72 k-points, 2 steps) to 4.5 min (20 k-points, 16 steps) on 16 vCPUs, summing to 8.8 min.", "revPBE+D3 single point with band energies, 2 runs (40 atoms, 16 k-points): 38 s (bands at 11 k-points) and 58 s (bands at 44 k-points) on 16 vCPUs.", "s-dftd3, D3 dispersion energies at several volumes (40 atoms): 1 s on 4 vCPUs (Intel Xeon).", "Together these used 3.8 vCPU-hours."]}}